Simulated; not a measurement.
{"formula": "MoS2", "space_group": "R3m", "property": "a dopant's or impurity's charge states, levels and formation energy", "of": {"defect": "Bi on S's site", "site": ["S", "3a", 0, 0, 0.417]}, "series": ["Guests on S's site in MoS2 (R3m)", "Bi on S's site in different crystals"], "results": {"r²SCAN+rVV10": {"method": {"name": "r²SCAN+rVV10 supercell at one k-point, searched from several starting structures in PBEsol, corrected for its size, and set against HSE06's band edges", "program": "VASP 6.6.1 for the supercells and the alignment of the band edges, and our DFT code for the host's permittivities, gap in HSE06 and competing phases, with our own scripts for the search, the relaxations and the size correction", "known_error": "As it's run here, 23 levels of single acceptors were 0.20 eV from measured ones on average, or 48% of their mean depth, and mostly too deep. It gave no value for 1 more, which may be the harder ones. The tests of the method as it's run here weren't blind: the calculation, and our rules for which values count, were refined after results on those cases had been seen, though nothing was fitted to them. With earlier builds and no larger supercell, a blind test missed our pass mark on 15 acceptors, whose depths were 0.20 eV from measured ones on average (75% of the mean depth), and mostly too large. Formation energies were checked only for 8 interstitial 3d metals in Si, and were 0.43 eV (16%) from measured ones on average, and mostly too low.", "formation_energies": "They are VASP's, all lowered by 0.01 eV, which is our DFT code's difference from it on single points at a charge of −1, each with its own elements. That is because VASP's PAW files here are lighter."}, "values": {"host_band_gap_in_HSE06_eV": 1.43, "stable_charges": [0, -1], "transition_levels": [{"charges": "0/-1", "above_valence_band_eV": 0.24, "below_conduction_band_eV": 1.19}], "formation_energy_with_fermi_level_at_valence_band_top_eV": {"+1": 1.36, "0": 1.24, "-1": 1.48}, "formation_energy_with_fermi_level_in_mid_gap_eV": 0.76, "growth_for_these_energies": {"favours_the_defect": "most", "chemical_potentials_from_elements_at_0_K_eV": {"Bi": 0.0, "S": -1.49}, "in_equilibrium_with": ["elemental Bi", "elemental Mo"]}, "unpaired_electrons": {"0": 1, "-1": 0}}, "bader_charges": {"method": "Bader's partition of r²SCAN+rVV10's density in our DFT code, on VASP's structures and spins, in units of e. They are usually much smaller than formal charges.", "by_the_cell's_charge": {"0": {"guest": 0.48, "atom_that_it_replaces": -0.66, "nearest_neighbours": [{"element": "Mo", "count": 3, "mean_charge": 1.13, "in_the_perfect_crystal": 1.33}, {"element": "S", "count": 9, "mean_charge": -0.71, "in_the_perfect_crystal": -0.66}]}, "−1": {"guest": 0.35, "atom_that_it_replaces": -0.66, "nearest_neighbours": [{"element": "Mo", "count": 3, "mean_charge": 1.11, "in_the_perfect_crystal": 1.33}, {"element": "S", "count": 9, "mean_charge": -0.72, "in_the_perfect_crystal": -0.66}]}}}, "second_code": {"method": "Our DFT code repeated the stable states in r²SCAN+rVV10 as single points on VASP's structures and spins, with its own PAW files and its own energies of the elements. It then searched each for a lower electronic state, with the spin free and the atoms held. The structures, the band edges, any change in a larger supercell and any hydrogen-like estimate are taken from the first calculation, so those aren't checked.", "levels_above_valence_band": {"(0/−1)": {"VASP_eV": 0.24, "dft_eV": 0.23, "difference_as_percent_of_the_gap": -0.8}}, "formation_energy_from_the_elements_in_mid_gap": {"VASP_eV": 2.26, "dft_eV": 2.25, "difference_as_percent": -0.6}, "search_by_charge": {"0": "It found no state more than 0.05 eV lower.", "−1": "It found no state more than 0.05 eV lower."}}}, "HSE06": {"method": {"name": "HSE06 supercell at one k-point, with the atoms relaxed from where r²SCAN+rVV10 left them after a search in PBEsol, and corrected for its size", "program": "Our DFT code, after the semilocal runs in VASP 6.6.1, with our own scripts for the search, the relaxations and the size correction", "known_error": "As it's run here, 22 levels of single acceptors were 0.12 eV from measured ones on average, or 29% of their mean depth. It gave no value for 2 more, which may be the harder ones. The tests of the method as it's run here weren't blind: the calculation, and our rules for which values count, were refined after results on those cases had been seen, though nothing was fitted to them."}, "values": {"host_band_gap_eV": 1.3, "stable_charges": [0, -1], "transition_levels": [{"charges": "0/-1", "rests_on": "a hydrogen-like model with r²SCAN's band mass", "above_valence_band_eV": 0.08, "below_conduction_band_eV": 1.21, "kind": "shallow acceptor"}]}}, "DD-RSH-CAM": {"method": {"name": "DD-RSH-CAM supercell at one k-point, with the atoms relaxed from where r²SCAN+rVV10 left them after a search in PBEsol, and corrected for its size", "program": "Our DFT code, after the semilocal runs in VASP 6.6.1, with our own scripts for the search, the relaxations and the size correction", "known_error": "As it's run here, 20 levels of single acceptors were 0.53 eV from measured ones on average, or 122% of their mean depth, and mostly too deep. We count that as a miss. It gave no value for 4 more, which may be the harder ones. The tests of the method as it's run here weren't blind: the calculation, and our rules for which values count, were refined after results on those cases had been seen, though nothing was fitted to them."}, "values": {"host_band_gap_eV": 1.32, "stable_charges": [0, -1], "transition_levels": [{"charges": "0/-1", "rests_on": "a hydrogen-like model with r²SCAN's band mass", "above_valence_band_eV": 0.08, "below_conduction_band_eV": 1.24, "kind": "shallow acceptor"}]}}}, "agreement": "The functionals r²SCAN+rVV10, HSE06 and DD-RSH-CAM agree that this defect can turn negative (an acceptor level), and that it is stable at a charge of 0 and −1. A level counts here however deep it is, and needn't dope the crystal. The one level that can be compared is (0/−1): r²SCAN+rVV10, HSE06 and DD-RSH-CAM put it 17%, 6% and 6% of the way up their gaps, and differ by 11% of the gap. In HSE06 and DD-RSH-CAM it is taken as shallow, with a hydrogen-like model's depth. These results aren't independent: the hybrids start from r²SCAN+rVV10's structures and spins, or from each other's, and try no other charge, and r²SCAN+rVV10 takes HSE06's band edges.", "formation_energy_from_the_elements_in_mid_gap": {"about": "The guest comes from its element at 0 K, and any atom that it replaces returns to its own, so no compound limits their chemical potentials. The Fermi level is in the middle of HSE06's gap, and each method has its own lowest charge there. The elements have r²SCAN's structures and magnetic orders in each method, but for weak moments and moves worth under 0.05 eV, and any change that r²SCAN found in a larger supercell is added in each. Unless it's noted otherwise, the r²SCAN and rev-vdW-DF2 values are VASP's, shifted by our DFT code's difference from it on single points in r²SCAN. The HSE06 value comes from the same code and supercells as its levels, with no dispersion forces. The rev-vdW-DF2 value comes from single points in VASP on r²SCAN's structures and spins, at each charge within 0.5 eV of the lowest in r²SCAN. HSE06's and rev-vdW-DF2's formation energies haven't been checked against measurements.", "r²SCAN+rVV10": {"program": "VASP, shifted towards our DFT code", "charge": -1, "energy_eV": 2.25}, "HSE06": {"program": "our DFT code", "charge": -1, "energy_eV": 2.15, "by_charge_with_fermi_level_at_valence_band_top_eV": {"−1": 2.8}}, "rev-vdW-DF2": {"program": "VASP, shifted towards our DFT code", "charge": -1, "energy_eV": 2.15}, "agreement": {"on_the_sign": "they agree", "spread_eV": 0.1, "spread_as_percent_of_the_mean_size": 5}}, "explaining_quantities": {"about": "These are for the first supercell, and the charges that came out stable, except those whose energy is only an estimate. Each functional relaxes from the last one's structure, and stops once it's predicted to gain under 8 meV more (16 in r²SCAN, after its first step), so distances may be a few hundredths of an Å off its own minimum, or still the last one's. One k-point can split bonds that should be equal, by as much as 6% for a soft centre in a narrow gap, and so a splitting of that size doesn't show a real distortion. A guest's move off its site may be false too. Orbitals are Kohn–Sham ones at the supercell's one k-point, which misses the band edges, and count from that functional's own valence-band top with no correction for the cell's charge, so they aren't transition levels. The nearest atoms needn't all be bonded.", "host_band_edges_on_r²SCAN+rVV10's_structure_with_the_mean_potentials_aligned": {"r²SCAN+rVV10": {"valence_band_top_eV": 0.0, "conduction_band_bottom_eV": 1.03}, "HSE06": {"valence_band_top_eV": -0.29, "conduction_band_bottom_eV": 1.14}}, "host_static_permittivity_in_r²SCAN_principal_values": [5.9, 14.9, 14.9], "r²SCAN+rVV10": {"moments_and_shares": "within VASP's atomic spheres", "nearest_atoms_of_the_replaced_atom_Å": {"Mo": [2.4, 2.4, 2.4]}, "by_charge": {"0": {"no_atom_moved_in_this_functional": true, "nearest_atoms_Å": {"Mo": [2.85, 2.85, 2.88], "S": [3.13, 3.13, 3.15, 3.2, 3.2, 3.22, 3.22, 3.24, 3.24]}, "guest_off_its_site_Å": 0.58, "largest_move_of_a_host_atom_Å": 0.06, "the_cell's_moment_μB": 1, "moment_on_the_guest_μB": 0.17, "highest_filled_orbital": {"eV": -0.4, "percent_on_the_guest": 10}, "lowest_empty_orbital": {"eV": -0.13, "percent_on_the_guest": 19}}, "-1": {"no_atom_moved_in_this_functional": true, "nearest_atoms_Å": {"Mo": [2.82, 2.83, 2.83], "S": [3.16, 3.16, 3.16, 3.23, 3.23, 3.23, 3.23, 3.24, 3.24]}, "guest_off_its_site_Å": 0.54, "largest_move_of_a_host_atom_Å": 0.07, "the_cell's_moment_μB": 0, "highest_filled_orbital": {"eV": -0.28, "percent_on_the_guest": 16}, "lowest_empty_orbital": {"eV": 1.12, "percent_on_the_guest": 1}}}}, "HSE06": {"moments_and_shares": "Hirshfeld's and Voronoi's, in our DFT code", "nearest_atoms_of_the_replaced_atom_Å": {"Mo": [2.39, 2.39, 2.39]}, "by_charge": {"-1": {"nearest_atoms_Å": {"Mo": [2.79, 2.79, 2.79], "S": [3.22, 3.22, 3.22, 3.23, 3.23, 3.23, 3.23, 3.23, 3.23]}, "guest_off_its_site_Å": 0.51, "largest_move_of_a_host_atom_Å": 0.07, "the_cell's_moment_μB": 0, "highest_filled_orbital": {"eV": -0.39, "percent_on_the_guest": 12}, "lowest_empty_orbital": {"eV": 1.58, "percent_on_the_guest": 1}}}}, "DD-RSH-CAM": {"moments_and_shares": "Hirshfeld's and Voronoi's, in our DFT code", "nearest_atoms_of_the_replaced_atom_Å": {"Mo": [2.39, 2.39, 2.39]}, "by_charge": {"-1": {"no_atom_moved_in_this_functional": true, "nearest_atoms_Å": {"Mo": [2.81, 2.81, 2.81], "S": [3.19, 3.2, 3.2, 3.23, 3.23, 3.23, 3.23, 3.24, 3.24]}, "guest_off_its_site_Å": 0.54, "largest_move_of_a_host_atom_Å": 0.07, "the_cell's_moment_μB": 0, "highest_filled_orbital": {"eV": -0.35, "percent_on_the_guest": 13}, "lowest_empty_orbital": {"eV": 1.58, "percent_on_the_guest": 1}}}}}, "structure": {"host": {"relaxed_in": "r²SCAN+rVV10", "relaxed_by": "our DFT code", "cell": {"a": 3.175, "c": 18.585}, "sites": [["Mo", "3a", 0, 0, 0], ["S", "3a", 0, 0, 0.2497], ["S", "3a", 0, 0, 0.417]], "starting_structure": "a measured one from the Crystallography Open Database"}, "defect_in_r²SCAN+rVV10": {"supercell_vectors_Å": [[6.351, -3.667, -6.195], [0.0, 7.333, -6.195], [6.351, 3.667, 6.195]], "the_16_nearest_atoms_from_the_guest_by_charge_Å": {"0": [["Mo", -1.63, 0.9, -2.15], ["Mo", 1.64, 0.89, -2.15], ["Mo", 0.0, -1.88, -2.18], ["S", -1.61, 0.9, 2.53], ["S", 1.61, 0.9, 2.53], ["S", 0.0, -1.87, 2.54], ["S", 1.59, 2.71, -0.57], ["S", -1.59, 2.71, -0.57], ["S", -1.58, -2.74, -0.59], ["S", 1.58, -2.74, -0.59], ["S", -3.19, -0.01, -0.57], ["S", 3.19, -0.01, -0.57], ["S", 0.0, -0.01, -3.65], ["Mo", 0.0, 3.64, -2.11], ["Mo", -3.17, -1.83, -2.13], ["Mo", 3.17, -1.84, -2.13]], "-1": [["Mo", 0.0, -1.88, -2.11], ["Mo", -1.63, 0.95, -2.11], ["Mo", 1.63, 0.95, -2.1], ["S", 0.0, -1.85, 2.56], ["S", -1.6, 0.93, 2.56], ["S", 1.61, 0.93, 2.56], ["S", 3.18, 0.01, -0.54], ["S", -3.18, 0.01, -0.54], ["S", -1.59, -2.76, -0.54], ["S", 1.59, -2.76, -0.54], ["S", 1.6, 2.76, -0.53], ["S", -1.6, 2.76, -0.53], ["S", 0.0, 0.0, -3.58], ["Mo", -3.17, -1.83, -2.08], ["Mo", 3.18, -1.83, -2.07], ["Mo", 0.0, 3.68, -2.07]]}}}, "notes": {"on all the methods": ["Charges from +3 to −1 were calculated, in a supercell of 48 atoms whose images lie 9.6 Å apart. There, at one mean-value k-point, away from Γ, VASP relaxed 50 defect structures with PBEsol, and then, with r²SCAN+rVV10, the best at each charge that the defect held. A relaxation stops, often at its first step in the second functional, once it is predicted to gain under 4 meV more in the first or 8 meV in the second (16 after its first step), and that gain is counted. One that runs out of steps may have up to 50 meV left. The size correction (after Kumagai and Oba) uses a static permittivity of 5.9 to 14.9 by axis. That correction takes the crystal as uniform, and served for the search's comparisons of sites, structures and spins in PBEsol and r²SCAN+rVV10, and for relaxation energies. For the formation energies and levels it was then replaced, in each functional and supercell, by a like correction for a Gaussian charge in a stack of dielectric slabs, one for each layer, with 0.7 Å of vacuum between them and the same overall permittivities. That includes a dipole across the nearest gap between layers, whose size was matched to the far atoms' potentials. None of the tests against measurements used the slabs. Of the structures in PBEsol, 12 began from random distortions on the reported site, at charges of +1, 0 and −1. Where PBEsol left other forms near the best there, the lowest few were relaxed in r²SCAN+rVV10 too. That stage found no clearly lower state that is counted. Each of two sites of S had its own search through the charges. The numbers here are for the site S2, on which the defect costs least in r²SCAN+rVV10, to within 0.05 eV, at a charge of 0.", "With r²SCAN+rVV10, VASP also ran the states that are stable or nearly so in a larger supercell, of 96 atoms whose images lie 12.7 Å apart, but at a charge of 0, a carrier that was held in the first cell didn't stay localised there by our test, which can be too strict. So they all keep the first cell's energies, of which that state's is less sure than usual.", "Each layer's mean position in its plane was held, since in a supercell one defect can make whole layers slide, as it couldn't in a large crystal. Spin–orbit coupling is left out, and could move a level in the 6p shell of Bi by half an eV or more, though hardly one in its 6s shell.", "The levels on the other site are only for information, and are from r²SCAN+rVV10's energies, counted from HSE06's valence-band top. On S1 it costs 0.04 eV more in mid-gap, and has (0/−1) at 0.24 eV.", "Only the nearest neighbours are listed, so longer bonds may be left out.", "An element's sites are numbered in the order in which the structure lists them.", "Every value leaves out spin–orbit coupling, which in r²SCAN+rVV10 narrows the host's gap by 0.03 eV (3%).", "The host was relaxed with its symmetry kept. On a coarser k-mesh that both codes took, VASP's gap with the supercell's PAW files differs from our DFT code's in HSE06 by +0.014 eV (+1.0%), and in DD-RSH-CAM by +0.005 eV (+0.4%).", "DD-RSH-CAM's share of exact exchange comes from the electronic permittivity in r²SCAN, and wasn't made self-consistent. Fitted to the screening in the random-phase approximation on r²SCAN's bands, its inverse range is 1.39 Å⁻¹.", "The search can still miss a lower structure. In 91 settled defects of a random sample, twelve further random starting structures at each charge that they held lowered the least energy at some Fermi level by over 0.1 eV in 11, in r²SCAN's first supercell. The median of those falls was 0.4 eV (17% of the gap), and the largest 1.9 eV. Counting unstable charges too, 27 of 424 states fell by over 0.1 eV. This record's values include no such further random structures.", "These energies are the first supercell's alone, at one k-point. ", "To scale any error here, 0.1 eV is 7% of this crystal's gap in HSE06. The tests and other runs of ours that the methods' notes cite mostly used earlier builds of the programs."], "on r²SCAN+rVV10": ["Aligned by the mean electrostatic potential, HSE06's valence-band top lies 0.29 eV below r²SCAN+rVV10's, and its conduction-band bottom 0.11 eV above r²SCAN+rVV10's, whose gap is 1.03 eV with the supercell's settings. Unless it is said below, a deep level stays put while those edges move, so its depth changes by that edge's shift.", "No positive state was found to be stable in the gap (though the crossing (+1/0) lies only 0.13 eV inside the valence band).", "At a charge of −1, it has 3 Mo at 2.83 Å and 9 S at 3.16 to 3.24 Å, where S had 3 Mo at 2.40 Å and 6 S at 3.18 Å, and lies 0.5 Å off the site. At a charge of 0, with one unpaired electron and 51% of the atoms' spin on one Mo and one Bi, it has 3 Mo at 2.85 to 2.88 Å and 9 S at 3.13 to 3.24 Å, where S had 3 Mo at 2.40 Å and 6 S at 3.18 Å, and lies 0.6 Å off the site.", "The following capture's numbers are only for information, and aren't settled, since a carrier didn't stay localised in the larger supercell. At a charge of 0 the defect can capture an electron from the conduction-band bottom, which frees 1.18 eV. The atoms then move, by 1.2 amu^½ Å in mass-weighted distance, and give 0.06 eV to phonons, so the emission peaks at 1.12 eV. They relax too little within the cell for the phonons' energy to be told from noise, but by a classical estimate the band is 0.13 eV wide at half its height at 300 K. As it came, that energy is 25 meV, for a Huang–Rhys factor of 2.5, which is only for information. The two states' parabolas cross 5.1 eV up, which is the classical barrier to capture without light. Any error in HSE06's gap passes into these energies.", "These numbers aren't settled, and are only for information. With the Fermi level at the valence-band top, the formation energy came out at 3.28 eV at a charge of +3.", "With the Fermi level at the valence-band top, the formation energy is 2.42 eV at a charge of +2. By these runs that charge is never stable, and in a larger cell the defect may not keep it.", "The supercell's shape and volume were held, and the strain around this Bi reaches its images, so the formation energies may be too high or too low.", "The chemical potentials rest on energies at 0 K in r²SCAN+rVV10, by our DFT code, of the elements, the host and any competing phases, each relaxed within its symmetry and searched for lower magnetic states in small cells. Those phases were picked from lists of known and predicted crystals by earlier calculations and learned potentials' estimates, so one may have been missed. Unmeasured cells that seem to be only the host with a little of the guest weren't counted."], "on HSE06": ["Our DFT code then relaxed the perfect cell and five of the defect's structures in HSE06, on the same lattice but without dispersion forces. The perfect cell's atoms moved by up to 0.02 Å, which gained 0.12 eV, and the defect's structures were given the same moves beforehand. The valence-band top and the gap of 1.30 eV are HSE06's by our DFT code for the crystal's own cell, whose atoms were relaxed likewise, but on a k-mesh and with its symmetry kept. That narrowed the gap by 0.13 eV.", "At each structure's end our DFT code searched for a lower electronic state, with the net spin free. The atoms were held in that search, so it can miss a state that is lower only once they have moved. For the states that count it found none more than 0.03 eV lower.", "As the Fermi level rises through the gap, the defect's charge goes from 0 to −1. (0/−1) is shallow: no deeper state of its hole was found, and a hydrogen-like model with a calculated band mass of 0.74 free-electron masses binds it by roughly 0.083 eV. No positive state was found to be stable in the gap (though the crossing (+1/−1) lies only 0.13 eV inside the valence band).", "Counting from the valence-band top, the study from r²SCAN+rVV10's energies, in HSE06's gap of 1.43 eV on r²SCAN's structure, has (0/−1) at 0.24 eV.", "At a charge of −1, it has 3 Mo at 2.79 Å and 9 S at 3.23 Å, where S had 3 Mo at 2.39 Å and 6 S at 3.18 Å, and lies 0.5 Å off the site.", "The defect's own relaxation in HSE06 gained 0.02 eV at +3, 0.01 eV at +2, 0.00 eV at +1, 0.00 eV at 0 and 0.01 eV at −1.", "A shallow level's depth isn't the hybrid's own, since the model takes the mass and permittivity that the study in r²SCAN used."], "on DD-RSH-CAM": ["Our DFT code then relaxed the perfect cell and five of the defect's structures in DD-RSH-CAM, on the same lattice but without dispersion forces. The perfect cell's atoms moved by up to 0.02 Å, which gained 0.13 eV, and the defect's structures were given the same moves beforehand. The valence-band top and the gap of 1.32 eV are DD-RSH-CAM's by our DFT code for the crystal's own cell, whose atoms were relaxed likewise, but on a k-mesh and with its symmetry kept. That narrowed the gap by 0.13 eV. DD-RSH-CAM's share of exact exchange falls from 100% at short range to 8% at long range, which is the inverse of the crystal's electronic permittivity, and is half way between at 0.3 Å. Where a band edge is made of d levels whose shell isn't full, DD-RSH-CAM's gap can be far too wide: by 1 to 3 eV in the monoxides from MnO to NiO (Liu et al., 2020, J. Phys.: Condens. Matter 32, 015502). In our tests it is 0.7 eV too wide in TiO₂, whose shell is empty, and in LiCoO₂, whose cobalt has no moment, it is 6.5 eV where HSE06 gives 4.2.", "At each structure's end our DFT code searched for a lower electronic state, with the net spin free. The atoms were held in that search, so it can miss a state that is lower only once they have moved. For the states that count it found none more than 0.03 eV lower.", "As the Fermi level rises through the gap, the defect's charge goes from 0 to −1. (0/−1) is shallow: no deeper state of its hole was found, and a hydrogen-like model with a calculated band mass of 0.74 free-electron masses binds it by roughly 0.083 eV. No positive state was found to be stable in the gap (though the crossing (+1/−1) lies only 0.09 eV inside the valence band).", "Counting from the valence-band top, the study from r²SCAN+rVV10's energies, in HSE06's gap of 1.4 eV, has (0/−1) at 0.24 eV. That puts (0/−1) 1.18 eV below HSE06's conduction-band bottom.", "At a charge of −1, it has 3 Mo at 2.81 Å and 9 S at 3.19 to 3.24 Å, where S had 3 Mo at 2.39 Å and 6 S at 3.18 Å, and lies 0.5 Å off the site.", "The defect's own relaxation in DD-RSH-CAM gained 0.02 eV at +3, 0.01 eV at +2, 0.01 eV at +1, 0.00 eV at 0 and 0.00 eV at −1.", "A shallow level's depth isn't the hybrid's own, since the model takes the mass and permittivity that the study in r²SCAN used."]}, "run_times": ["HSE06 single point, with a search for lower states, in our DFT code (48 atoms): 139 s on 8 vCPUs (AMD EPYC).", "HSE06 relaxation, with a search for lower states, in our DFT code, 6 runs (48 atoms): 68 to 863 s each on 8 vCPUs (AMD EPYC, Intel Xeon).", "HSE06 band edges of the host in our DFT code (3 atoms): 7 s on 16 vCPUs (AMD EPYC).", "HSE06 relaxation of the host's own cell in our DFT code (3 atoms): 12 s on 8 vCPUs (AMD EPYC).", "HSE06 band edges of the host in our DFT code (3 atoms): 26 s on 8 vCPUs (Intel Xeon).", "DD-RSH-CAM single point, with a search for lower states, in our DFT code (48 atoms): 165 s on 8 vCPUs (AMD EPYC).", "DD-RSH-CAM relaxation, with a search for lower states, in our DFT code, 6 runs (48 atoms): 103 to 1,740 s each on 8 vCPUs (AMD EPYC, Intel Xeon).", "DD-RSH-CAM band edges of the host in our DFT code (3 atoms): 7 s on 16 vCPUs (AMD EPYC).", "DD-RSH-CAM relaxation of the host's own cell in our DFT code (3 atoms): 15 s on 8 vCPUs (Intel Xeon).", "DD-RSH-CAM band edges of the host in our DFT code (3 atoms): 17 s on 8 vCPUs (Intel Xeon).", "HSE06 single point of a reference in our DFT code, 2 runs (2 to 32 atoms): 16 to 44 s each on 8 vCPUs (AMD EPYC).", "r²SCAN+rVV10 single point, with a search for lower states, in our DFT code, 3 runs (48 atoms): 64 to 237 s each on 8 vCPUs (AMD EPYC, Intel Xeon).", "r²SCAN+rVV10 single point of a reference in our DFT code, 2 runs (2 to 32 atoms): 9 to 14 s each on 8 vCPUs (Intel Xeon)."]}